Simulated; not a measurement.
{"formula": "Y2Mg3Ni2", "space_group": "Cmmm", "property": "relaxed structure and formation energy", "method": {"name": "r²SCAN", "program": "dft", "known_error": "On alloys and other crystals with few anions or none in our tests, it missed measured formation enthalpies by 0.05 eV per atom and volumes by 1.5% on average. Its competing phases and elements may have used one too. Put on one zero, their energies agreed within 0.13 meV per atom in nine of ten, but about one magnetic run in fifty ended in another state."}, "notes": ["A learned potential took the relaxation's first steps, and DFT finished it. No distortion of lower symmetry was looked for, except any that an order of spins or orbitals brings, so the crystal may be unstable against one.", "The hull is built from a list of measured and predicted phases of these elements, in the same method. Most of those were relaxed by a learned potential and then loosely by DFT, which in a few left the potential's cell as it was.", "In our tests the cohesive energies of 22 transition metals missed by 0.4 eV per atom on average, and a compound carries its elements' errors in proportion.", "The states at the Fermi level are averaged over about 0.1 eV.", "A label such as Mg1 counts that element's sites, in the structure's order.", "Our list of phases has no other structure of this formula, so none was compared."], "values": {"formation_energy_eV_per_atom": -0.249, "energy_above_hull_meV_per_atom": 0, "cohesive_energy_eV_per_atom": 3.49, "band_gap_eV": 0.0, "states_at_fermi_level_per_eV_per_atom": 0.63, "unenhanced_sommerfeld_coefficient_mJ_per_K2_per_mol_of_atoms": 1.49, "density_g_per_cm3": 4.06, "volume_Å3_per_atom": 21.51, "magnetic_order": "none", "dimensions_of_bonding": 3, "is_polar": false, "nearest_neighbours_Å": {"Ni–Ni": 2.45, "Y–Ni": 2.78, "Mg–Ni": 2.86, "Mg–Mg": 3.16}, "neighbours": {"Y": "6 Ni (4 at 2.78 and 2 at 2.96 Å), 5 Mg (4 at 3.36 and 1 at 3.75 Å) and 4 Y at 3.67 Å", "Mg1": "10 Mg (8 at 3.16 and 2 at 3.67 Å) and 2 Y at 3.75 Å", "Mg2": "1 Ni at 2.86 Å, 7 Mg (4 at 3.16, 1 at 3.41 and 2 at 3.67 Å) and 4 Y at 3.36 Å", "Ni": "2 Ni at 2.45 Å (104° apart), 6 Y (4 at 2.78 and 2 at 2.96 Å) and 1 Mg at 2.86 Å"}, "lowest_mixture_of_other_formulas": [{"formula": "YMgNi", "space_group": "Cmcm", "share_of_atoms": 0.75, "formation_energy_eV_per_atom": -0.289, "structure_is_by_analogy": true}, {"formula": "YMg5Ni", "space_group": "Cmcm", "share_of_atoms": 0.25, "formation_energy_eV_per_atom": -0.127, "structure_is_by_analogy": true}], "energy_above_that_mixture_meV_per_atom": 0}, "structure": {"cell": {"a": 3.859, "b": 21.258, "c": 3.671}, "sites": [["Y", "4i", 0, 0.1765, 0], ["Mg", "2a", 0, 0, 0], ["Mg", "4j", 0, 0.4198, 0.5], ["Ni", "4j", 0, 0.2854, 0.5]], "relaxed_in": "r²SCAN", "before_relaxation": {"source": "a calculated one from the Open Quantum Materials Database", "space_group": "Cmmm", "cell": {"a": 3.951, "b": 20.949, "c": 3.649}, "sites": [["Y", "4i", 0, 0.1766, 0], ["Mg", "2a", 0, 0, 0], ["Mg", "4j", 0, 0.4198, 0.5], ["Ni", "4j", 0, 0.2867, 0.5]]}}, "notes_on_the_results": {"notes": ["The formation energy is relative to hcp Y (ferromagnetic in r²SCAN, unlike the real metal; the moments lower it by about 40 meV per atom), hcp Mg and ferromagnetic fcc Ni.", "The relaxed crystal is itself among the listed phases, one built by analogy with a form of Tb₂Mg₃Ni₂.", "No lower state came from starting with parallel or opposed spins."]}, "run_times": {"relaxation_and_ground_state": ["The learned potential PET-OMat, first guess at the structure, which DFT may not use (7 atoms): 9 s on 4 vCPUs (Intel Xeon).", "r²SCAN single point, 10 runs: from 9 s (7 atoms, 270 k-points, light settings) to 33 s (14 atoms, 100 k-points, spin-polarised, light settings) on 4 vCPUs (AMD EPYC), summing to 3.1 min.", "r²SCAN single point, 3 runs (14 atoms, spin-polarised, light settings): from 9 s (135 k-points) to 16 s (100 k-points) on 16 vCPUs (AMD EPYC), summing to 39 s.", "r²SCAN relaxation (7 atoms, 240 k-points, 7 steps): 34 s on 4 vCPUs (AMD EPYC).", "r²SCAN relaxation (7 atoms, 640 k-points, 7 steps): 30 s on 16 vCPUs (AMD EPYC).", "r²SCAN single point with band energies (7 atoms, 280 k-points, bands at 280 k-points): 11 s on 16 vCPUs (AMD EPYC).", "Together these used 36 vCPU-minutes."]}}